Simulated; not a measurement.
{"formula": "Mg3Al2Si3O12", "space_group": "Ia-3d", "property": "point defect", "of": {"defect": "Al on Si's site"}, "method": {"name": "r²SCAN supercell at one k-point, searched from several starting structures in PBEsol, corrected for its size, and set against HSE06's band edges", "program": "VASP 6.6.1, with our DFT code for the band edges and the permittivity, and pydefect 0.10.1 for the correction", "known_error": "This sort of defect wasn't checked systematically, but donors' levels deeper than 0.1 eV were 0.4 eV from measured ones on average, and anion vacancies' 0.6 eV, and localised holes were up to 0.8 eV too deep; formation energies were 0.5 eV off for Schottky and Frenkel pairs, nearly all in halides, and a like calculation of neutral oxygen vacancies was 0.8 eV off."}, "notes": ["Charges from +1 to −1 were calculated, in a supercell of 80 atoms whose images lie 9.9 Å apart. There, at one mean-value k-point, away from Γ, VASP relaxed nine defect structures with PBEsol, and then, with r²SCAN, the best at each charge that the defect held. A relaxation stops, often at its first step in the second functional, once it is predicted to gain under 4 meV more in the first or 8 meV in the second, and that gain is counted. One that runs out of steps may have up to 50 meV left. The size correction (after Kumagai and Oba) uses a static permittivity of 13.1.", "The remaining notes are on the crystal's structure and ground state.", "The gap in r²SCAN is typically 20 to 30% too narrow, by our tests."], "caution": "Some of these results are doubtful; see the notes after them.", "values": {"host_band_gap_eV": 7.05, "stable_charges": [0, -1], "further_charges_may_be_stable": true, "transition_levels": [{"charges": "0/-1", "above_valence_band_eV": 1.75, "below_conduction_band_eV": 5.31, "kind": "hole localised at the defect"}], "formation_energy_with_fermi_level_at_valence_band_top_eV": {"+1": 2.29, "0": 1.82, "-1": 3.57}, "formation_energy_with_fermi_level_in_mid_gap_eV": 0.04, "growth_for_these_energies": {"favours_the_defect": "most", "chemical_potentials_from_elements_at_0_K_eV": {"Al": -6.62, "Si": -6.91}, "in_equilibrium_with": ["the phases into which the crystal would decompose, in its place", "O₂ gas at 1000 K and 1 bar", "solid MgAl₂O₄ from the Materials Project", "solid Al₂SiO₅ from the Materials Project", "solid MgSiO₃ from the Materials Project"]}, "opposite_growth": {"chemical_potentials_from_elements_at_0_K_eV": {"Al": -1.44, "Si": 0.0}, "in_equilibrium_with": ["the phases into which the crystal would decompose, in its place", "elemental Si", "solid MgAl₂O₄ from the Materials Project", "solid Al₂SiO₅ from the Materials Project", "solid MgSiO₃ from the Materials Project"], "adds_to_formation_energy_eV": 1.73}, "unpaired_electrons": {"0": 1, "-1": 0}, "capture_of_a_carrier": {"charge_before": 0, "captures": "electron", "zero_phonon_line_eV": 5.31, "relaxation_energy_eV": 1.82, "mean_phonon_energy_meV": 67, "huang_rhys_factor": 27.3, "classical_barrier_to_nonradiative_capture_eV": 1.68, "emission_peak_if_radiative_eV": 3.49, "emission_width_at_300_K_eV": 0.88}}, "structure": {"cell": {"a": 11.449}, "sites": [["Mg", "24c", 0.125, 0, 0.25], ["Al", "16a", 0, 0, 0], ["Si", "24d", 0.375, 0, 0.25], ["O", "96h", 0.033, 0.5506, 0.3467]], "relaxed_in": "r²SCAN", "starting_structure": "a measured one from the Crystallography Open Database"}, "ground_state": {"method": "r²SCAN", "program": "our DFT code", "energy_above_hull_meV_per_atom": 17, "magnetic_order": "none"}, "notes_on_the_results": {"notes": ["Aligned by the mean electrostatic potential, HSE06's valence-band top lies 0.89 eV below r²SCAN's, and its conduction-band bottom 0.14 eV above r²SCAN's, whose gap is 6.03 eV with the supercell's settings. Unless it is said below, a deep level stays put while those edges move, so its depth changes by that edge's shift.", "At the level (0/−1) the hole is localised on a single O (one with 2 Al and 2 Mg neighbours). Its energy is taken from the orbital that it empties, in the distorted cell with that orbital filled, since r²SCAN would spread it out, and moves with the valence-band top from r²SCAN to HSE06. It isn't known whether the defect can turn positive, since no starting structure put a second hole into the first one's distortion.", "At a charge of −1, it has 4 O at 1.75 Å, where Si had 4 O at 1.63 Å. At a charge of 0 the defect has the localised hole. 72% of its orbital is on one O, with 18% in all on two more O nearby. The first O's 2 bonds to Al, of 1.75 to 1.84 Å, lengthen by between 0.06 and 0.10 Å, and its 2 bonds to Mg, of 2.13 Å, lengthen by between 0.11 and 0.42 Å. The O moves 0.25 Å relative to those neighbours.", "At a charge of +1 it or the atoms near it can rearrange, but the best such structure that was found misses being stable by 0.48 eV where it comes nearest: it has 4 O at 1.69 to 1.76 Å, where Si had 4 O at 1.63 Å, and lies 0.4 Å off the site.", "These energies put the crystal 17 meV per atom above its competing phases of other formulas, which is within the functional's error, so it is taken as level with them, which narrows the chemical potentials' range or fixes them.", "At a charge of 0 the defect can capture an electron from the conduction-band bottom, which frees 5.31 eV. The atoms then move, by 2.5 amu^½ Å in mass-weighted distance, and give 1.82 eV to phonons, so the emission peaks at 3.49 eV. Of that relaxation, 0.56 eV is the correction for the cell's size, mostly for the ions' polarisation beyond it. The motion and its forces are only those within the cell. By the forces that set off that motion, the phonons' mean energy is 67 meV, and so the Huang–Rhys factor is 27. That makes the band 0.82 eV wide at half its height in the cold, and 0.88 eV at 300 K. The two states' parabolas cross 1.7 eV up, which is the classical barrier to capture without light. Any error in HSE06's gap passes into these energies. Stiff modes rule the phonons' mean energy, so the Huang–Rhys factor is a lower bound. In our tests in GaN, this method's emission peaks were 0.15 to 0.9 eV too low.", "By this method a hole also traps itself in the perfect crystal, by 1.09 eV, so no more than the rest of its depth binds it to the defect.", "O₂ is taken as no richer than at 1000 K and 1 bar, and all else is at 0 K. With the Fermi level less than 3.49 eV below the conduction-band bottom its energy is below zero, so it would form until it had pushed the Fermi level back.", "Only the nearest neighbours are listed, so longer bonds may be left out. HSE06 often makes so wide a gap too narrow, by a few tenths of an eV or, in the widest, by over 2 eV, so levels may lie further from one edge or both than is given, and one just inside the true gap may be missed. The edges' error also passes into the formation energies of charged states, and of those with a shallow or localised carrier."]}, "run_times": {"this_property": ["Our DFT code, r²SCAN single point (80 atoms, 3×3×3 k-mesh): 8 s on 16 vCPUs (AMD EPYC).", "Our DFT code, HSE06 single point (80 atoms, 2×2×2 k-mesh): 2.9 min on 16 vCPUs (AMD EPYC).", "Our DFT code, r²SCAN single point with band energies (80 atoms, 3×3×3 k-mesh, bands at 4 k-points): 12 s on 16 vCPUs (AMD EPYC).", "Our DFT code, r²SCAN DFPT Γ-point phonons, permittivity and Born charges with their ground state (80 atoms, 3×3×3 k-mesh, further k-points of its own for the field's response): 2.5 min on 16 vCPUs (AMD EPYC).", "pydefect, finite-size charge corrections, 14 runs: 2 to 3 s each on 4 vCPUs (AMD EPYC), summing to 29 s.", "Its runs, timed or not, include those on the perfect crystal, and any on an element, but not those behind its hull of competing phases."]}}